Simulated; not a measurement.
{"material": "amorphous Ti₇₄Nb₂₀Si₆ oxide", "nominal_atomic_percent": {"Nb": 6.45, "O": 67.74, "Si": 1.94, "Ti": 23.87}, "how_its_cells_were_made": "The learned potential PET-MAD-S 1.6 cooled 6 melts of about 98 atoms (starting temperature 2700 to 3200 K) at 59 to 71 K/ps, with its pressure corrected to DFT's, to 45% of their starting temperature, and then to 300 K in a few ps. VASP, in r²SCAN+rVV10 without spin, then relaxed each glass's atoms and volume at 0 K. Springs kept the hot anions from pairing. So fast a quench leaves more disorder than a real glass has, and the composition may really crystallise or unmix.", "cell": "Number 6 of 6. One cell's values scatter about the glass's.", "atoms_in_the_cell": {"Nb": 6, "O": 67, "Si": 2, "Ti": 24}, "structure": {"method": "A learned potential's quench, last relaxed in r²SCAN+rVV10 by our DFT code.", "cubic_cell_side_angstrom": 10.509, "positions_angstrom": {"Nb": [[1.72, 0.24, 2.69], [2.7, 7.09, 2.21], [8.05, 0.98, 9.3], [5.92, 2.89, 4.18], [3.75, 1.98, 7.02], [7.61, 8.6, 3.93]], "O": [[1.06, 9.94, 4.17], [7.91, 0.27, 0.69], [9.2, 2.55, 2.35], [1.1, 6.45, 1.14], [0.95, 3.37, 1.35], [3.59, 0.39, 3.18], [6.86, 8.75, 1.92], [4.85, 10.31, 0.89], [4.18, 8.18, 2.59], [5.75, 6.03, 7.03], [5.2, 5.41, 9.58], [1.13, 0.28, 9.48], [0.76, 5.53, 6.47], [2.7, 3.61, 6.8], [3.74, 9.09, 8.3], [7.2, 2.72, 5.65], [6.15, 9.8, 4.33], [8.24, 6.87, 0.58], [6.23, 7.14, 4.29], [3.21, 6.11, 8.16], [7.82, 5.67, 8.78], [4.56, 1.88, 5.12], [7.14, 4.23, 0.2], [9.67, 4.94, 0.35], [4.9, 2.41, 10.46], [3.56, 5.62, 2.82], [7.32, 2.74, 8.82], [1.24, 8.37, 9.11], [9.52, 7.57, 7.62], [5.13, 0.22, 6.72], [3.39, 6.3, 5.52], [9.45, 2.18, 10.04], [8.27, 5.93, 5.83], [0.48, 2.36, 6.51], [3.73, 7.37, 0.19], [8.51, 8.85, 5.54], [6.28, 0.28, 9.13], [4.97, 3.37, 7.72], [5.85, 6.21, 1.71], [1.83, 7.48, 3.86], [1.17, 1.91, 3.74], [0.64, 5.49, 8.9], [1.94, 9.12, 1.48], [9.52, 3.73, 4.75], [7.01, 4.58, 3.49], [2.93, 4.96, 0.04], [8.68, 7.01, 3.21], [3.23, 1.1, 8.51], [6.34, 8.07, 10.08], [2.52, 1.45, 1.07], [8.79, 9.87, 3.15], [0.2, 0.49, 1.36], [9.41, 3.73, 7.73], [1.25, 3.16, 9.31], [8.51, 0.8, 7.46], [3.74, 8.83, 5.16], [0.24, 10.07, 6.97], [6.94, 8.5, 7.48], [9.39, 1.08, 5.05], [9.83, 8.44, 1.0], [8.83, 9.58, 9.26], [4.78, 2.85, 2.61], [2.5, 0.52, 6.26], [10.17, 5.18, 2.96], [6.89, 1.54, 3.15], [1.74, 8.11, 6.58], [5.0, 4.49, 4.94]], "Si": [[3.7, 6.08, 9.69], [2.61, 7.7, 5.29]], "Ti": [[8.9, 2.46, 6.17], [5.16, 8.59, 1.09], [6.66, 6.01, 0.16], [0.84, 4.01, 7.44], [4.56, 10.37, 4.85], [2.16, 9.95, 7.97], [4.28, 1.5, 1.47], [0.7, 9.29, 0.13], [8.37, 0.92, 2.37], [5.73, 3.52, 9.44], [5.4, 5.81, 3.53], [8.71, 4.1, 9.45], [1.14, 4.7, 0.06], [9.75, 6.47, 1.6], [0.84, 1.84, 0.04], [0.72, 6.94, 7.72], [0.64, 0.79, 5.48], [8.59, 5.29, 4.2], [4.18, 5.2, 6.68], [9.07, 9.38, 7.23], [5.52, 9.56, 8.05], [7.43, 6.65, 7.27], [0.05, 3.31, 3.11], [7.99, 8.76, 0.37]]}}, "density": {"method": "The volume that VASP's r²SCAN+rVV10 gave after the learned potential's quench.", "known_error": "It was 4% from the measured density (root mean square) in 45 oxide glasses and dense films.", "g_per_cm3": 4.06}, "thermal_conductivity": {"method": "Calculated by the harmonic theory of Allen and Feldman, in r²SCAN+rVV10 without spin, by our plane-wave PAW DFT code. That relaxed the cell's atoms again at its volume, to 0.003 eV/Å, and found its force constants by perturbation theory, at 500 eV and Γ. They were interpolated to 4×4×4 wavevectors, with the long-ranged forces of the Born charges. A mode's diffusivity sums its couplings to the others by the heat flux, and we gave that sum's delta function a Gaussian's standard deviation of 1.2 meV, which is four spacings of the lower half of the modes. The modes have Bose–Einstein statistics, and the structure is frozen at every temperature. Anharmonicity, the long free paths of sound waves, any electrons' heat and a film's interfaces are left out.", "known_error": "It usually reads low, and it failed its check on films. For about 55 bulk oxide glasses at room temperature, it gave a median 0.8 of the measured value, and 0.65 to 1.1 for eight in ten. About a quarter of those were measured as diffusivities, which we multiplied by our own heat capacities. For 19 oxide and nitride films the median was 0.8 too, but that range was 0.5 to 1.6, and it predicted the changes between one laboratory's films no better than assuming none. In–Zn and In–Ga–Zn oxides read 0.45 to 0.75, and no oxide of Hf or Zr could be checked. Other temperatures are nearly unchecked, and the cold values can be much lower still, as Si₃N₄'s was at 100 K.", "at_300_k_w_per_m_k": 1.12, "along_x_y_and_z_at_300_k_w_per_m_k": [1.06, 1.18, 1.1], "by_temperature_w_per_m_k": {"100 K": 0.491, "150 K": 0.73, "200 K": 0.903, "250 K": 1.03, "300 K": 1.12, "400 K": 1.23, "500 K": 1.29, "600 K": 1.33}}, "dielectric_response": {"method": "Perturbation theory in r²SCAN+rVV10 by our DFT code, on a shifted 2×2×2 mesh, with the ions' part from the harmonic modes at Γ. One soft mode can dominate that part in a cell.", "known_error": "These weren't themselves checked against measurements. In 356 oxide cells both constants were a median 2% above those of a method in VASP, whose static constant erred by about 25% against measured oxides. That one was 1.6 to 1.8 times too high for five of nine films with much La or Zr, and only 0.4 to 0.6 of the four highest measured constants, those of Nb₂O₅, SrTa₂O₆, LaLuO₃ and a bismuth borate.", "electronic_dielectric_constant": 5.34, "static_dielectric_constant": 32.7, "mean_born_charges_e": {"Nb": 6.73, "O": -2.65, "Si": 4.2, "Ti": 5.36}}, "run_times": ["r²SCAN+rVV10 relaxation, perturbation theory with a field and Allen–Feldman sums in our DFT code (99 atoms): 476 s on 16 vCPUs (AMD EPYC)."]}